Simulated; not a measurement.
{"formula": "Tl3Np3ZrS8", "space_group": "R-3m", "property": "effective masses", "method": {"name": "r²SCAN+rVV10 without spin–orbit coupling or phonons, as the bare bands' conductivity masses, averaged over each edge's carriers at 300 K", "program": "The DFT code and BoltzTraP2 26.3.1", "known_error": "We have no test on magnets or on f bands, whose masses depend strongly on the functional."}, "notes": ["A carrier's mass is the harmonic mean over directions.", "The distance to the next band is the least at one k-point, among the states within 0.1 eV of the edge.", "A density-of-states mass is that of one band with both spins which would hold as many carriers.", "Spin–orbit coupling splits a degenerate valence top, and can make the holes' density-of-states mass lighter.", "The moments are held in their order, which a real crystal may have lost at 300 K. Another order, even of nearly the same energy, can halve or double a heavy mass.", "In reality an actinide's 5f bands are much changed by spin–orbit coupling and by correlation, which are left out, so the figures for any edge that is made of them are only a rough guide.", "Coordinates of k are in the reciprocal axes of the conventional cell.", "The remaining notes are on the crystal's structure and ground state.", "A partly filled 5f shell has several states in r²SCAN, and a calculation can end in one that is up to 0.1 eV per atom above the lowest, with another gap and another ranking of the magnetic orders.", "The ground state's moments on neptunium are the spins alone, without the orbital moments that spin–orbit coupling brings. The real moments on neptunium, and their order, may be quite different, or they may vanish.", "r²SCAN puts the filled 5f levels of neptunium too high and the empty ones too low, so the real gap may be much wider than r²SCAN's.", "With spin–orbit coupling a gap in r²SCAN+rVV10 is usually too narrow, so it needn't be nearer the real one than the gap without.", "r²SCAN+rVV10 can choose the wrong magnetic order, or give one to a crystal that really has none."], "caution": "Some of these results are doubtful; see the notes after them.", "values": {"electron_mass_mₑ": 0.53, "electron_masses_by_direction_mₑ": {"in the ab plane": 0.36, "along c": 8.9}, "electron_density_of_states_mass_mₑ": 0.56, "effective_density_of_conduction_states_at_300_K_per_cm3": 1e+19, "conduction_bottom_at": "zone-boundary point k = (0, 0, 1.5)", "distance_to_the_next_conduction_band_of_its_spin_eV": 0.32, "distance_to_the_conduction_bottom_of_the_other_spin_eV": 0.35, "hole_mass_mₑ": 0.82, "hole_masses_by_direction_mₑ": {"in the ab plane": 0.58, "along c": 5.5}, "hole_density_of_states_mass_mₑ": 1.1, "effective_density_of_valence_states_at_300_K_per_cm3": 2.8e+19, "valence_top_at": "zone-boundary point k = (0, 0, 1.5)", "distance_to_the_next_valence_band_of_its_spin_eV": 0.0, "distance_to_the_valence_top_of_the_other_spin_eV": 1.47}, "structure": {"cell": {"a": 8.034, "c": 22.322}, "sites": [["Tl", "9d", 0.5, 0, 0.5], ["Np", "9e", 0.5, 0, 0], ["Zr", "3a", 0, 0, 0], ["S", "6c", 0, 0, 0.2655], ["S", "18h", 0.1556, 0.8444, 0.0649]], "relaxed_in": "r²SCAN+rVV10", "starting_structure": "a calculated one from the Alexandria database"}, "ground_state": {"method": "r²SCAN+rVV10", "program": "dft", "energy_above_hull_meV_per_atom": 45, "magnetic_order": "ferromagnetic", "kind_of_order_is_decided_in_this_method": false}, "notes_on_the_results": {"notes": ["Spin–orbit coupling, which is left out, takes much of r²SCAN+rVV10's gap, so the real masses may be far from these, and even several times lighter.", "Two bands of one spin meet at the valence top, to within 5 meV.", "The gap of these bands, 0.20 eV, is well under HSE06's, 0.88, so their edges may be other states than the real ones, or have other shapes.", "The remaining notes are on the crystal's structure and ground state.", "The magnetic order is undecided, since the lowest states are too close to rank with confidence.", "The gap depends on the order: in r²SCAN+rVV10 and on the same k-points, another state, with opposed spins and no net moment, has a gap that is 0.07 eV wider."]}, "run_times": {"this_property": ["r²SCAN+rVV10 single point with band energies, 6 runs (15 atoms, 100 k-points, spin-polarised): from 4.4 min (bands at 320 k-points) to 6.4 min (bands at 222 k-points) on 16 vCPUs (Intel Xeon), summing to 34 min.", "BoltzTraP2, band interpolation and Boltzmann transport (15 atoms, 9 bands, 422 irreducible k-points): 10 s on 4 vCPUs (Intel Xeon).", "Together these used 9.2 vCPU-hours."]}}